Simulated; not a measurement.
{"formula": "Y2Rh3IrSi4", "space_group": "P-4m2", "property": "orbital make-up of the electronic states", "method": {"name": "r²SCAN, with Löwdin's projections of the states", "program": "our DFT code", "known_error": "In our tests on 61 crystals, our DFT code and VASP agreed within 0.05 eV on a centre and 1 point on a share nine times in ten, but another choice of orbitals often changes a share by 10 to 60% of itself, and typically moves a centre by 0.1 eV, or by 0.3 for an early metal's d and 0.7 for a metal's p."}, "notes": ["Our DFT code projects the states on free atoms' orbitals, made orthogonal by Löwdin's method, and our own script averages over energy, so counts and shares are approximate.", "A shell's centre is the mean energy of the middle 80% of its filled states, over all its element's atoms, and its marks are the means around their 10% and 90% points. Its count includes its share of the bonds, so a formally empty shell has one too.", "Energies are from the Fermi level, and states are counted down to −12 eV, or −17 for Y 4d and Si 3p. A shell may have gaps between its marks, so its centre is a mean and needn't be a level. Weight in a distant band can pull a mark far out, and the centre too.", "Densities of states are of both spins, and are converged to about 5%, except beside narrow peaks and in dips. Those at the Fermi level are averaged over about 0.1 eV, so beside a steep edge they take in its tail.", "The rest of the states lies in shells that aren't named, such as most elements' outer s, or in no orbital, as between the atoms. Most metals' empty p shells aren't projected on, so their neighbours' counts and shares take in part of that weight.", "The d shell of Y is wide enough to take in part of the neighbours' states, so its weight in the filled states and at the Fermi level can be too high.", "These states are calculated without spin–orbit coupling, which would split Ir 5d."], "values": {"filled_shells": {"Y 4d": {"electrons_per_atom": 2.1, "centre_eV": -2.81, "lower_mark_eV": -7.8, "upper_mark_eV": -0.3}, "Rh 4d": {"electrons_per_atom": 8.4, "centre_eV": -3.29, "lower_mark_eV": -5.6, "upper_mark_eV": -1.4}, "Ir 5d": {"electrons_per_atom": 8.1, "centre_eV": -3.53, "lower_mark_eV": -5.9, "upper_mark_eV": -1.6}, "Si 3p": {"electrons_per_atom": 2.8, "centre_eV": -3.95, "lower_mark_eV": -6.6, "upper_mark_eV": -0.7}}, "states_at_the_fermi_level_per_eV_per_atom": 0.53, "mean_states_per_eV_per_atom_in_ranges_from_the_fermi_level": {"−1.5 to 0 eV": 0.5, "−0.3 to 0 eV": 0.53, "0 to 0.3 eV": 0.42, "0 to 1.5 eV": 0.39}, "shares_at_the_fermi_level_percent": {"Y 4d": 30, "Si 3p": 28, "Rh 4d": 24, "Ir 5d": 6, "the rest": 12}, "states_at_the_fermi_level_per_eV_per_atom_of_its_element": {"Y 4d": 0.8, "Rh 4d": 0.41, "Ir 5d": 0.31, "Si 3p": 0.37}}, "structure": {"cell": {"a": 4.099, "c": 9.774}, "sites": [["Y", "2g", 0, 0.5, 0.2553], ["Rh", "1a", 0, 0, 0], ["Rh", "2g", 0, 0.5, 0.6273], ["Ir", "1b", 0.5, 0.5, 0], ["Si", "1c", 0.5, 0.5, 0.5], ["Si", "1d", 0, 0, 0.5], ["Si", "2g", 0, 0.5, 0.8697]], "relaxed_in": "r²SCAN", "starting_structure": "a calculated one from the Alexandria database"}, "ground_state": {"method": "r²SCAN", "program": "our DFT code", "energy_above_hull_meV_per_atom": 64, "magnetic_order": "none"}, "notes_on_the_results": {"notes": ["Within 1.5 eV of the Fermi level the density of states, per eV and atom and averaged over about 0.1 eV, is highest (0.56) at +0.95 eV. Within 1.5 eV of the Fermi level it is lowest (0.29) at +1.25 eV.", "The remaining notes are on the crystal's structure and ground state.", "Another structure of this formula, one built by analogy with a form of La₂Rh₃IrGe₄, in space group P-4m2 too but with its atoms arranged differently, lies 64 meV per atom below the crystal."]}, "run_times": {"this_property": ["Our DFT code, r²SCAN single point with density of states (10 atoms, 324 k-points, 1,792-point k-mesh for the density of states): 35 s on 16 vCPUs (Intel Xeon)."]}}